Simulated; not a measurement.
{"formula": "Sc2SiS", "space_group": "Cmcm", "property": "vacancy", "of": {"defect": "S vacancy", "charge": 0}, "method": {"name": "r²SCAN supercell, relaxed in a fixed cell", "program": "dft", "known_error": "In 25 pure metals the vacancy's energy was 0.3 eV from the measured one on average and up to 1.1 eV off; no alloy or metallic compound was checked, and of magnetic compounds only two oxides, whose O vacancies were 0.3 and 0.9 eV too high."}, "notes": ["It is in a supercell of 72 atoms that repeats every 11.1 Å.", "In the compound the chemical potential of S is at most its element's, and wherever it is lower, the vacancy costs less by as much."], "values": {"formation_energy_with_its_atom_put_in_its_element_eV": 4.55, "the_same_with_no_atom_moved_eV": 4.68, "element_as": "orthorhombic S₈ (space group Fddd)", "change_of_net_moment_muB": 0.0}, "structure": {"cell": {"a": 3.81, "b": 20.342, "c": 3.697}, "sites": [["Sc", "4c", 0, 0.0663, 0.25], ["Sc", "4c", 0, 0.3228, 0.25], ["Si", "4c", 0, 0.4586, 0.25], ["S", "4c", 0, 0.1918, 0.25]], "relaxed_in": "r²SCAN", "starting_structure": "a calculated one from the Alexandria database"}, "ground_state": {"method": "r²SCAN", "program": "dft", "energy_above_hull_meV_per_atom": 0, "magnetic_order": "none"}, "notes_on_the_results": {"notes": ["Relaxing moves the nearest atoms: 6 Sc by between 0.12 Å inwards and 0.04 Å outwards.", "A learned potential (PET-OMat) gave DFT its first guess, and found no other low minimum by pushing the atoms around this vacancy."]}, "run_times": {"this_property": ["The learned potential PET-OMat, relaxations of a supercell with a vacancy (71 atoms, 1 defect position): 30 s on 16 vCPUs (Intel Xeon).", "r²SCAN relaxation in a fixed cell, 2 runs (16 k-points, 4 steps): 31 s (72 atoms) and 41 s (71 atoms) on 16 vCPUs (AMD EPYC).", "r²SCAN single point, 3 runs (71 atoms): from 74 s (16 k-points, spin-polarised) to 2.0 min (120 k-points) on 16 vCPUs (AMD EPYC), summing to 4.8 min.", "r²SCAN single point, 3 runs: from 7 s (8 atoms, 144 k-points) to 52 s (71 atoms, 16 k-points) on 4 vCPUs, summing to 88 s.", "Together these used 1.8 vCPU-hours.", "Its runs, timed or not, include those on the perfect crystal, but not any shared ones behind its element's energy."]}}